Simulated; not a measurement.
{"formula": "Au4ZnIn2Sn3", "space_group": "P3m1", "property": "electric field gradients and quadrupole couplings", "method": {"name": "r²SCAN", "program": "dft", "known_error": "These runs use's own PAW data, which differ from the ground state's."}, "notes": ["The gradients are for atoms at rest. Vzz is the tensor's principal value of largest size. A coupling is the size of eQVzz/h, for the isotope's tabulated quadrupole moment Q (Stone, IAEA, INDC(NDS)-0833, 2021). A site's number counts its element's sites in the structure's order.", "Spin–orbit coupling is left out, which can move the gradients at and beside Au, In and Sn. In our tests it moved some heavy elements' by next to nothing, and Bi's in Bi₂Se₃ by over half."], "values": {"sites": {"Au1": {"Vzz_1e21_V_per_m2": -7.13, "asymmetry": 0.0, "Vzz_axis": "along c (along its bonds to Au and Sn)", "isotope": "197Au", "quadrupole_coupling_size_MHz": 94.3, "highest_NQR_line_MHz": 47.1}, "Au2": {"Vzz_1e21_V_per_m2": -8.21, "asymmetry": 0.0, "Vzz_axis": "along c (along its bonds to Au and Zn)", "isotope": "197Au", "quadrupole_coupling_size_MHz": 109, "highest_NQR_line_MHz": 54.3}, "Au3": {"Vzz_1e21_V_per_m2": -9.15, "asymmetry": 0.0, "Vzz_axis": "along c (along its bonds to Au and In)", "isotope": "197Au", "quadrupole_coupling_size_MHz": 121, "highest_NQR_line_MHz": 60.5}, "Au4": {"Vzz_1e21_V_per_m2": -6.54, "asymmetry": 0.0, "Vzz_axis": "along c (along its bonds to Au and In)", "isotope": "197Au", "quadrupole_coupling_size_MHz": 86.5, "highest_NQR_line_MHz": 43.3}, "Zn": {"Vzz_1e21_V_per_m2": -1.38, "asymmetry": 0.0, "isotope": "67Zn", "quadrupole_coupling_size_MHz": 4.08, "highest_NQR_line_MHz": 1.22}, "In1": {"Vzz_1e21_V_per_m2": -6.15, "asymmetry": 0.0, "isotope": "115In", "quadrupole_coupling_size_MHz": 115, "highest_NQR_line_MHz": 19.1}, "In2": {"Vzz_1e21_V_per_m2": 1.89, "asymmetry": 0.0, "isotope": "115In", "quadrupole_coupling_size_MHz": 35.3, "highest_NQR_line_MHz": 5.88}, "Sn1": {"Vzz_1e21_V_per_m2": 4.74, "asymmetry": 0.0}, "Sn2": {"Vzz_1e21_V_per_m2": 8.14, "asymmetry": 0.0}, "Sn3": {"Vzz_1e21_V_per_m2": 10.6, "asymmetry": 0.0}}}, "structure": {"cell": {"a": 4.44, "c": 13.272}, "sites": [["Au", "1a", 0, 0, 0], ["Au", "1a", 0, 0, 0.2142], ["Au", "1b", "1/3", "2/3", 0.494], ["Au", "1b", "1/3", "2/3", 0.7062], ["Zn", "1a", 0, 0, 0.4189], ["In", "1b", "1/3", "2/3", 0.2919], ["In", "1b", "1/3", "2/3", 0.9235], ["Sn", "1a", 0, 0, 0.7829], ["Sn", "1c", "2/3", "1/3", 0.11], ["Sn", "1c", "2/3", "1/3", 0.5831]], "relaxed_in": "r²SCAN", "starting_structure": "a calculated one, made by putting other elements into a structure from the Materials Project or the Crystallography Open Database and relaxing it with the learned potential PET-OMat"}, "ground_state": {"method": "r²SCAN", "program": "dft", "energy_above_hull_meV_per_atom": 23, "magnetic_order": "none"}, "notes_on_the_results": {"notes": ["By Löwdin's projections in the DFT code, Au1's d orbitals hold 9.60 electrons, and dxy + dx²−y² − (dxz + dyz)/2 − dz² is +0.01, with z along the axis of Vzz; Au2's d orbitals hold 9.62 electrons, and dxy + dx²−y² − (dxz + dyz)/2 − dz² is −0.02, with z along the axis of Vzz; Au3's d orbitals hold 9.65 electrons, and dxy + dx²−y² − (dxz + dyz)/2 − dz² is +0.02, with z along the axis of Vzz. These counts move charge from anions to cations, so they compare only between sites with like neighbours, and to about 0.03 electron. A positive imbalance makes Vzz more positive, but uneven p orbitals, which aren't counted, often outweigh it.", "The gradient at Au1, Au2, Au3 and Au4 is less sure than the known error says. Those of linear gold(I) were 11 to 38% too small, and those of square-planar gold(III) up to 1.9 mm/s off, most of all where the measured one is near zero.", "At Zn, In1, In2, Sn1, Sn2 and Sn3, a coarser mesh of k-points may change the gradient by up to a quarter, or by 0.04 × 10²¹ V/m² where it is small."]}, "run_times": {"this_property": ["r²SCAN single point with electric field gradients (10 atoms, 2,304 k-points): 6.8 min on 4 vCPUs (Intel Xeon).", "r²SCAN single point with electric field gradients on a coarser k-mesh as a check (10 atoms, 980 k-points): 1.9 min on 4 vCPUs (Intel Xeon).", "r²SCAN single point (10 atoms, 484 k-points): 49 s on 4 vCPUs (AMD EPYC).", "Together these used 38 vCPU-minutes."]}}